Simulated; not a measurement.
{"formula": "Rb3CeBi2Te6", "space_group": "C2/m", "property": "band gap", "method": {"name": "HSE06, without phonons or spin–orbit coupling", "program": "dft", "known_error": "We have no test on such magnets, and in our tests on 44 magnetic insulators of 3d metals HSE06 missed the measured gap by 0.7 eV on average."}, "notes": ["Whether the gap is direct is judged in the zone of the magnetic cell, which is twice as large as the crystal's primitive cell and folds its bands.", "Spin–orbit coupling, which is left out, may narrow this gap.", "In our tests on 266 insulators with bismuth, it took 0.45 eV off the gap in the median, and up to 1.7.", "HSE06 with spin–orbit coupling isn't set up here for magnets.", "The remaining notes are on the crystal's structure and ground state.", "r²SCAN leaves the 4f electron of trivalent Ce at the Fermi level, which can make an insulator a metal. A partly filled 4f shell has several states in r²SCAN, and a calculation can end in one that is up to 0.1 eV per atom above the lowest.", "The ground state's band edges weren't searched for again with spin–orbit coupling, so its gap with that may be too wide. The ground state's two gaps alone don't show whether spin–orbit coupling has inverted the bands.", "r²SCAN+rVV10 can choose the wrong magnetic order, or give one to a crystal that really has none."], "caution": "The crystal's structure or ground state is in some doubt; see the notes after the results.", "structure": {"cell": {"a": 7.978, "b": 13.819, "c": 8.86, "beta": 107.48}, "sites": [["Rb", "2a", 0, 0, 0], ["Rb", "4g", 0, 0.3345, 0], ["Ce", "2d", 0, 0.5, 0.5], ["Bi", "4h", 0, 0.1668, 0.5], ["Te", "4i", 0.23, 0, 0.7058], ["Te", "8j", 0.2382, 0.3307, 0.7063]], "relaxed_in": "r²SCAN+rVV10", "starting_structure": "a calculated one from the Alexandria database"}, "values": {"band_gap_eV": 2.4, "gap_type": "indirect, but nearly direct", "least_direct_gap_eV": 2.41, "band_gap_with_spin_orbit_eV": null}, "ground_state": {"method": "r²SCAN+rVV10", "program": "dft", "energy_above_hull_meV_per_atom": 6, "band_gap_eV": 1.08, "band_gap_with_spin_orbit_eV": 0.53, "magnetic_order": "antiferromagnetic", "kind_of_order_is_decided_in_this_method": false}, "notes_on_the_results": {"notes": ["The remaining notes are on the crystal's structure and ground state.", "The magnetic order is undecided, since the states that were compared may fill their orbitals differently."]}, "run_times": {"this_property": ["HSE06 single point with band energies (24 atoms, 6 k-points, bands at 7 k-points, spin-polarised): 16 min on 32 vCPUs (Intel Xeon)."]}}